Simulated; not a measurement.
{"material": "amorphous SiO₂/largely crystalline HfO₂ with an oxide layer of 50% Ag and 50% Ba", "family": "dipole layers between amorphous silica and largely crystalline hafnia", "design": {"dopant": "Ag", "codopant": "Ba", "share": 50}, "added_cations_1e14_per_cm2": {"Ag": 3.63, "Ba": 3.63}, "method": "Learned potentials made this structure. NEP89 quenched the two films, and PET-MAD relaxed them, and then, with every mass set to 25 u, melted the middle of the stack at 5000 K, held it at 3200 K for 4.5 ps, cooled it to 1400 K in 9 ps and then to 100 K, and relaxed it. r²SCAN at 500 eV (PAW, Γ point, dipole correction) then relaxed it for up to 12 steps, towards 0.12 eV/Å. Atoms tagged 0 stayed where the potentials put them, and those tagged 2 moved as one body. The undoped stacks' and crystalline oxides' values were calculated beforehand in the DFT code, with the same PAW files. A threshold shift is the vacuum step of a blank, which is the same stack with a layer of HfO₂, less this stack's.", "check_against_measurements": "This method missed its check: for six elements, differences between mean shifts were 0.32 V off, where 0.25 was allowed and predicting no change gives 0.44. That supports a large change's direction, and not its size. The other quantities are unchecked. No measured shift was compared for Ag. No measured shift was compared for Ba.", "limits": "There is no silicon channel, gate metal or fixed charge, and the layer was put at the interface by hand. The potentials have no explicit long-range electrostatics. PET-MAD's energies favour large dipoles more than r²SCAN's do, so it probably exaggerates differences between layers. The slab's free faces can set its gap. The melt's height is fixed by an assumed volume for each oxide, which the added thickness mostly repeats.", "note": "This is one small glass. Its step scatters from glass to glass by 0.6 to 1.2 V, depending on the layer, so only the mean of many is a prediction. A state's shares are as the DFT code divides it among the atoms, and another division would give other shares.", "zero_of_the_shifts": "The blank only adds HfO₂ to HfO₂, which should shift nothing, yet its vacuum step lies 0.26 ± 0.05 V from that of the stack with no layer, for an unknown cause. So the zero of these shifts is unsure by about that much, and those from the blank were mostly more negative than the measured ones.", "threshold_shift_of_all_cells_V": {"mean": -1.157, "standard_error": 0.089, "cells": 121, "mean_from_the_stack_with_no_layer": -0.899}, "r2SCAN": {"vacuum_step_hafnia_less_silica_eV": 0.052, "slab_gap_eV": 2.385, "highest_filled_state_shares": {"O": 0.5, "Si": 0.01, "Hf": 0.03, "Ag": 0.45, "Ba": 0.0}, "lowest_empty_state_shares": {"O": 0.38, "Si": 0.04, "Hf": 0.01, "Ag": 0.55, "Ba": 0.02}, "threshold_shift_V": -1.467, "largest_force_left_eV_per_angstrom": 0.099, "dopants": {"Ag": {"effective_coordination_number": 2.35, "oxygen_bond_angstrom": 2.222, "share_of_its_oxygens_on_Si": 0.67, "share_of_its_oxygens_on_Hf": 0.33}, "Ba": {"effective_coordination_number": 6.75, "oxygen_bond_angstrom": 2.81, "share_of_its_oxygens_on_Si": 0.68, "share_of_its_oxygens_on_Hf": 0.43}}, "Si_O_Si_bridges": 43, "oxygens_on_one_Si": 11, "O_O_bonds": 0}, "structure_from_the_learned_potentials": {"cell_angstrom": [10.5, 10.5, 29.0], "elements": "O O O O O Si Si O Si Si Si O Si Si O O O Si O Si Si O O Si Si Si O O O O O Si O O O O O O O O Si O O O Si O O O O O O O O Si O O O Si Si O Si Si Si O Si O Si O O O O O Hf O O O Hf O Hf O O O O O O O Hf O O O Hf Hf O O O O Hf O O O O O O Hf Hf O Hf O Hf O O Hf O O Hf Hf O O Hf O Hf O Hf O Hf O Hf O O Hf O Hf O O Hf O O O O O O O Hf Hf O O Ag Ba O Ag Ba Ba Ba O Ag Ag O O", "tags": "10101100000011110010110100110001001100111010000101011100101101001011011021122222121211221221222121211111111222211122211221121112221212122121121111111111111111", "positions_angstrom": [[1.825, 9.204, 11.47], [6.463, 9.793, 5.259], [7.172, 5.054, 12.534], [7.145, 3.904, 5.64], [4.712, 6.421, 11.891], [9.473, 0.846, 9.058], [5.062, 9.721, 6.097], [4.737, 3.018, 6.183], [2.286, 0.317, 6.176], [1.471, 7.931, 7.446], [6.609, 5.971, 8.532], [3.157, 4.156, 7.913], [0.694, 5.364, 13.401], [8.244, 6.209, 13.228], [1.294, 8.207, 9.079], [2.182, 5.78, 12.71], [5.326, 6.929, 8.158], [5.747, 4.28, 6.374], [2.977, 1.037, 11.68], [3.699, 2.698, 7.373], [1.434, 9.64, 9.917], [5.064, 0.956, 10.517], [3.79, 0.089, 5.54], [3.417, 5.312, 11.684], [8.681, 3.822, 6.208], [6.807, 9.943, 8.526], [10.418, 10.275, 9.863], [2.647, 0.065, 9.372], [4.597, 8.189, 5.987], [6.177, 4.528, 7.925], [0.676, 4.201, 8.552], [3.515, 1.394, 9.972], [8.748, 3.639, 7.828], [8.982, 10.395, 5.32], [9.848, 6.226, 12.731], [6.617, 5.887, 10.131], [1.889, 9.407, 6.888], [8.011, 6.479, 7.811], [9.666, 2.275, 9.79], [7.827, 0.652, 9.074], [2.193, 4.1, 9.209], [4.516, 2.015, 8.592], [4.37, 4.07, 18.197], [9.978, 0.842, 7.536], [9.97, 1.032, 5.92], [5.452, 10.163, 7.636], [8.366, 7.775, 5.497], [2.422, 2.67, 9.931], [2.732, 6.909, 7.193], [2.739, 10.031, 13.872], [0.962, 0.732, 5.312], [4.549, 9.397, 12.002], [6.948, 0.342, 12.068], [3.05, 10.043, 12.307], [9.45, 2.54, 5.561], [2.49, 1.681, 7.05], [7.287, 7.378, 12.391], [7.912, 9.303, 5.838], [5.776, 10.167, 11.214], [6.344, 9.254, 9.937], [9.066, 6.73, 6.552], [6.323, 6.232, 11.679], [4.341, 6.862, 6.848], [4.889, 5.607, 5.943], [4.604, 4.287, 16.558], [9.337, 5.275, 5.87], [9.707, 3.796, 9.139], [6.078, 4.822, 16.279], [0.046, 7.358, 6.882], [2.614, 5.328, 10.219], [9.132, 4.794, 10.205], [7.828, 9.237, 7.472], [9.64, 9.376, 22.201], [9.444, 6.463, 19.872], [2.579, 6.86, 18.55], [0.253, 0.626, 21.922], [6.972, 7.626, 23.292], [5.82, 2.376, 23.731], [4.381, 2.374, 22.212], [3.012, 9.367, 23.674], [0.518, 10.334, 17.528], [0.568, 5.876, 23.737], [4.543, 2.522, 20.098], [5.821, 5.879, 23.731], [4.186, 2.738, 16.202], [9.725, 1.76, 19.923], [6.972, 4.126, 23.297], [3.011, 5.871, 23.685], [3.206, 0.119, 17.148], [0.254, 4.124, 21.925], [9.638, 2.376, 22.204], [0.712, 7.547, 19.643], [2.975, 0.624, 21.726], [5.501, 4.124, 21.916], [3.012, 2.366, 23.69], [8.107, 6.308, 14.786], [9.639, 5.876, 22.2], [2.051, 9.29, 19.529], [0.569, 2.373, 23.741], [0.164, 7.478, 17.575], [3.54, 5.379, 15.948], [1.156, 1.508, 15.221], [7.531, 9.398, 15.827], [3.955, 1.855, 18.132], [1.744, 6.232, 16.644], [6.961, 9.453, 19.686], [6.6, 9.632, 17.633], [5.502, 7.622, 21.906], [4.383, 5.872, 22.211], [2.978, 7.612, 21.726], [8.259, 2.38, 23.669], [7.728, 7.499, 19.711], [5.641, 0.765, 18.19], [4.331, 5.618, 20.188], [1.72, 7.621, 23.311], [1.719, 4.121, 23.317], [8.228, 4.126, 21.712], [9.941, 9.27, 20.065], [3.285, 8.709, 17.969], [8.228, 0.63, 21.712], [6.969, 0.627, 23.295], [6.848, 5.808, 19.262], [0.808, 0.495, 19.414], [8.26, 9.377, 23.662], [2.562, 4.845, 19.548], [5.154, 8.261, 17.562], [7.876, 1.027, 19.595], [2.976, 4.114, 21.733], [0.57, 9.374, 23.738], [4.385, 9.372, 22.203], [2.539, 8.187, 16.227], [1.721, 0.622, 23.313], [10.466, 9.266, 15.171], [0.256, 7.627, 21.917], [5.822, 4.161, 19.758], [5.821, 9.376, 23.725], [8.26, 5.88, 23.664], [1.42, 4.699, 17.843], [8.23, 7.624, 21.71], [7.213, 2.848, 19.202], [8.036, 7.902, 17.776], [5.499, 0.626, 21.91], [9.485, 9.115, 16.894], [1.702, 10.256, 15.688], [1.303, 5.861, 20.53], [2.133, 1.912, 19.016], [0.22, 8.54, 13.146], [8.574, 5.183, 17.252], [0.741, 5.848, 14.942], [9.887, 2.156, 14.182], [2.88, 2.714, 13.838], [5.567, 7.129, 15.173], [6.78, 2.918, 10.732], [8.44, 0.196, 17.881], [10.474, 6.559, 10.214], [7.412, 10.232, 13.975], [0.494, 3.814, 13.177], [4.17, 3.94, 11.93]]}, "structure_after_r2SCAN": {"cell_angstrom": [10.5, 10.5, 29.0], "elements": "O O O O O Si Si O Si Si Si O Si Si O O O Si O Si Si O O Si Si Si O O O O O Si O O O O O O O O Si O O O Si O O O O O O O O Si O O O Si Si O Si Si Si O Si O Si O O O O O Hf O O O Hf O Hf O O O O O O O Hf O O O Hf Hf O O O O Hf O O O O O O Hf Hf O Hf O Hf O O Hf O O Hf Hf O O Hf O Hf O Hf O Hf O Hf O O Hf O Hf O O Hf O O O O O O O Hf Hf O O Ag Ba O Ag Ba Ba Ba O Ag Ag O O", "tags": "10101100000011110010110100110001001100111010000101011100101101001011011021122222121211221221222121211111111222211122211221121112221212122121121111111111111111", "positions_angstrom": [[1.847, 9.149, 11.407], [6.463, 9.793, 5.259], [7.105, 4.923, 12.487], [7.145, 3.904, 5.64], [4.66, 6.302, 11.911], [9.471, 0.855, 9.061], [5.062, 9.721, 6.097], [4.737, 3.018, 6.183], [2.286, 0.317, 6.176], [1.471, 7.931, 7.446], [6.609, 5.971, 8.532], [3.157, 4.156, 7.913], [0.574, 5.08, 13.258], [8.216, 6.034, 13.197], [1.264, 8.202, 9.061], [2.107, 5.519, 12.667], [5.326, 6.929, 8.158], [5.747, 4.28, 6.374], [2.997, 0.961, 11.626], [3.699, 2.698, 7.373], [1.43, 9.635, 9.888], [5.068, 0.867, 10.436], [3.79, 0.089, 5.54], [3.395, 5.176, 11.666], [8.681, 3.822, 6.208], [6.807, 9.943, 8.526], [10.419, 10.283, 9.86], [2.635, 0.042, 9.311], [4.597, 8.189, 5.987], [6.177, 4.528, 7.925], [0.676, 4.201, 8.552], [3.513, 1.351, 9.95], [8.748, 3.639, 7.828], [8.982, 10.395, 5.32], [9.794, 6.054, 12.643], [6.59, 5.88, 10.125], [1.889, 9.407, 6.888], [8.011, 6.479, 7.811], [9.657, 2.286, 9.787], [7.824, 0.656, 9.062], [2.187, 4.067, 9.202], [4.516, 2.015, 8.592], [4.273, 3.73, 17.997], [9.978, 0.842, 7.536], [9.97, 1.032, 5.92], [5.452, 10.163, 7.636], [8.366, 7.775, 5.497], [2.407, 2.624, 9.895], [2.732, 6.909, 7.193], [2.756, 9.908, 13.795], [0.962, 0.732, 5.312], [4.571, 9.32, 11.931], [6.951, 0.327, 12.007], [3.078, 9.96, 12.248], [9.45, 2.54, 5.561], [2.49, 1.681, 7.05], [7.255, 7.245, 12.421], [7.912, 9.303, 5.838], [5.79, 10.112, 11.169], [6.389, 9.197, 9.91], [9.066, 6.73, 6.552], [6.27, 6.138, 11.682], [4.341, 6.862, 6.848], [4.889, 5.607, 5.943], [4.535, 3.933, 16.368], [9.337, 5.275, 5.87], [9.704, 3.805, 9.138], [6.018, 4.44, 16.106], [0.046, 7.358, 6.882], [2.624, 5.29, 10.195], [9.114, 4.831, 10.166], [7.828, 9.237, 7.472], [9.542, 9.045, 21.976], [9.347, 6.149, 19.64], [2.513, 6.538, 18.341], [0.155, 0.296, 21.696], [6.874, 7.295, 23.066], [5.722, 2.045, 23.506], [4.283, 2.043, 21.986], [2.914, 9.037, 23.448], [0.428, 10.026, 17.35], [0.47, 5.546, 23.512], [4.487, 2.178, 19.882], [5.723, 5.549, 23.506], [4.112, 2.388, 16.006], [9.63, 1.433, 19.712], [6.874, 3.796, 23.072], [2.913, 5.54, 23.46], [3.104, -0.179, 16.969], [0.156, 3.794, 21.699], [9.539, 2.046, 21.978], [0.639, 7.222, 19.449], [2.877, 0.294, 21.501], [5.402, 3.793, 21.69], [2.914, 2.036, 23.465], [8.118, 6.045, 14.751], [9.541, 5.546, 21.974], [1.97, 8.974, 19.325], [0.47, 2.043, 23.516], [0.097, 7.153, 17.382], [3.466, 5.021, 15.75], [0.981, 1.256, 15.023], [7.476, 9.077, 15.612], [3.878, 1.53, 17.947], [1.675, 5.918, 16.461], [6.869, 9.146, 19.472], [6.526, 9.341, 17.422], [5.404, 7.292, 21.68], [4.285, 5.542, 21.985], [2.88, 7.281, 21.5], [8.161, 2.049, 23.444], [7.624, 7.184, 19.496], [5.593, 0.48, 17.986], [4.235, 5.278, 19.964], [1.622, 7.291, 23.085], [1.621, 3.79, 23.092], [8.13, 3.795, 21.487], [9.858, 8.945, 19.845], [3.183, 8.392, 17.756], [8.13, 0.3, 21.486], [6.871, 0.296, 23.069], [6.758, 5.491, 19.054], [0.732, 0.182, 19.245], [8.161, 9.046, 23.436], [2.461, 4.49, 19.347], [5.063, 7.982, 17.379], [7.769, 0.722, 19.377], [2.878, 3.783, 21.508], [0.471, 9.043, 23.513], [4.287, 9.042, 21.978], [2.438, 7.884, 16.016], [1.623, 0.291, 23.087], [10.401, 8.971, 14.983], [0.158, 7.296, 21.691], [5.74, 3.841, 19.552], [5.722, 9.045, 23.499], [8.162, 5.549, 23.438], [1.304, 4.386, 17.64], [8.132, 7.293, 21.484], [7.157, 2.562, 18.959], [7.939, 7.596, 17.569], [5.4, 0.295, 21.684], [9.412, 8.78, 16.704], [1.587, 10.029, 15.537], [1.207, 5.523, 20.306], [2.043, 1.616, 18.834], [0.246, 8.307, 12.957], [8.614, 4.742, 17.214], [0.626, 5.441, 14.82], [9.765, 1.736, 13.783], [2.713, 2.596, 13.778], [5.58, 6.77, 15.125], [6.741, 2.859, 10.743], [8.36, -0.12, 17.681], [10.428, 6.597, 10.196], [7.474, 10.097, 13.856], [0.312, 3.564, 12.906], [4.168, 3.804, 11.846]]}, "run_times": ["melt and quench of 2 cells with the learned potential PET-MAD, 64 runs (158 atoms): 1,926 to 5,491 s each on 4 vCPUs (AMD EPYC, Intel Xeon).", "r²SCAN relaxation, 122 runs (158 atoms): 113 to 1,238 s each on 16 vCPUs (AMD EPYC, Intel Xeon).", "HSE06 single point, 3 runs (158 atoms): 436 to 869 s each on 16 vCPUs (AMD EPYC, Intel Xeon)."]}